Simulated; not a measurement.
{"formula": "Ba2Ir3PtSn4", "space_group": "P-4m2", "property": "Mössbauer parameters", "of": {"nucleus": "193Ir"}, "method": {"name": "r²SCAN", "program": "dft", "known_error": "These runs use's own PAW data, which differ from the ground state's."}, "notes": ["Spin–orbit coupling is left out, which can move the gradients at and beside Ir, Pt and Sn. In our tests it moved some heavy elements' by next to nothing, and Bi's in Bi₂Se₃ by over half."], "structure": {"cell": {"a": 4.697, "c": 10.707}, "sites": [["Ba", "2g", 0, 0.5, 0.2451], ["Ir", "1a", 0, 0, 0], ["Ir", "2g", 0, 0.5, 0.6257], ["Pt", "1b", 0.5, 0.5, 0], ["Sn", "1c", 0.5, 0.5, 0.5], ["Sn", "1d", 0, 0, 0.5], ["Sn", "2g", 0, 0.5, 0.8769]], "relaxed_in": "r²SCAN", "starting_structure": "a calculated one from the Alexandria database"}, "values": {"sites": {"Ir1": {"isomer_shift_mm_per_s": -0.25, "quadrupole_splitting_mm_per_s": 1.06, "Vzz_1e21_V_per_m2": 6.87, "asymmetry": 0, "Vzz_axis": "along c"}, "Ir2": {"isomer_shift_mm_per_s": 0.2, "quadrupole_splitting_mm_per_s": -1.42, "Vzz_1e21_V_per_m2": -9.18, "asymmetry": 0.02, "Vzz_axis": "along c (towards a neighbouring Sn)"}}, "mean_isomer_shift_mm_per_s": 0.05}, "ground_state": {"method": "r²SCAN", "program": "dft", "energy_above_hull_meV_per_atom": 51, "magnetic_order": "none"}, "notes_on_the_results": {"notes": ["The parameters are for atoms at rest. Velocities are for the γ ray of 73 keV. The splitting has the sign of eQVzz, for the ground level's tabulated quadrupole moment Q of +751 mb (Stone, IAEA, INDC(NDS)-0833, 2021). A site's number counts its element's sites in the structure's order.", "By Löwdin's projections in the DFT code, Ir1's d orbitals hold 8.24 electrons, and dxy + dx²−y² − (dxz + dyz)/2 − dz² is −0.20, with z along the axis of Vzz; Ir2's d orbitals hold 8.26 electrons, and dxy + dx²−y² − (dxz + dyz)/2 − dz² is −0.03, with z along the axis of Vzz. These counts move charge from anions to cations, so they compare only between sites with like neighbours, and to about 0.03 electron. A positive imbalance makes Vzz more positive, but uneven p orbitals, which aren't counted, often outweigh it.", "The isomer shift is against Ir metal, from the density at the nucleus by a straight line that is fitted to the measured shifts of 7 sites. So few sites make the known error itself unsure, and five of them are complex ions, which we calculated in salts of our own choice."]}, "run_times": {"this_property": ["r²SCAN single point with electric field gradients (10 atoms, 1,620 k-points): 2.7 min on 4 vCPUs (Intel Xeon).", "r²SCAN single point with electric field gradients on a coarser k-mesh as a check (10 atoms, 768 k-points): 89 s on 4 vCPUs (Intel Xeon).", "r²SCAN single point (10 atoms, 384 k-points): 56 s on 4 vCPUs (AMD EPYC).", "Together these used 20 vCPU-minutes."]}}